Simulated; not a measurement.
{"material": "amorphous SiO₂/largely crystalline HfO₂ with an oxide layer of 75% Pa and 25% Ga", "family": "dipole layers between amorphous silica and largely crystalline hafnia", "design": {"dopant": "Pa", "codopant": "Ga", "share": 25}, "added_cations_1e14_per_cm2": {"Ga": 1.81, "Pa": 5.44}, "method": "Learned potentials made this structure. NEP89 quenched the two films, and PET-MAD relaxed them, and then, with every mass set to 25 u, melted the middle of the stack at 5000 K, held it at 3200 K for 4.5 ps, cooled it to 1400 K in 9 ps and then to 100 K, and relaxed it. r²SCAN at 500 eV (PAW, Γ point, dipole correction) then relaxed it for up to 12 steps, towards 0.12 eV/Å. Atoms tagged 0 stayed where the potentials put them, and those tagged 2 moved as one body. The undoped stacks' and crystalline oxides' values were calculated beforehand in the DFT code, with the same PAW files. A threshold shift is the vacuum step of a blank, which is the same stack with a layer of HfO₂, less this stack's.", "check_against_measurements": "This method missed its check: for six elements, differences between mean shifts were 0.32 V off, where 0.25 was allowed and predicting no change gives 0.44. That supports a large change's direction, and not its size. The other quantities are unchecked. No measured shift was compared for Ga. No measured shift was compared for Pa.", "limits": "There is no silicon channel, gate metal or fixed charge, and the layer was put at the interface by hand. The potentials have no explicit long-range electrostatics. PET-MAD's energies favour large dipoles more than r²SCAN's do, so it probably exaggerates differences between layers. The slab's free faces can set its gap. The melt's height is fixed by an assumed volume for each oxide, which the added thickness mostly repeats.", "note": "This is one small glass. Its step scatters from glass to glass by 0.6 to 1.2 V, depending on the layer, so only the mean of many is a prediction. A state's shares are as the DFT code divides it among the atoms, and another division would give other shares.", "zero_of_the_shifts": "The blank only adds HfO₂ to HfO₂, which should shift nothing, yet its vacuum step lies 0.26 ± 0.05 V from that of the stack with no layer, for an unknown cause. So the zero of these shifts is unsure by about that much, and those from the blank were mostly more negative than the measured ones. This layer's mean shift is negative from the blank and positive from the stack with no layer, so the calculation doesn't show which way it moves a threshold.", "threshold_shift_of_all_cells_V": {"mean": -0.136, "standard_error": 0.065, "cells": 128, "mean_from_the_stack_with_no_layer": 0.129}, "r2SCAN": {"vacuum_step_hafnia_less_silica_eV": -2.175, "slab_gap_eV": 2.74, "highest_filled_state_shares": {"O": 0.87, "Si": 0.02, "Hf": 0.0, "Pa": 0.1, "Ga": 0.0}, "lowest_empty_state_shares": {"O": 0.12, "Si": 0.0, "Hf": 0.01, "Pa": 0.87, "Ga": 0.0}, "threshold_shift_V": 0.248, "largest_force_left_eV_per_angstrom": 0.085, "dopants": {"Ga": {"effective_coordination_number": 3.96, "oxygen_bond_angstrom": 1.854, "share_of_its_oxygens_on_Si": 0.62, "share_of_its_oxygens_on_Hf": 0.25}, "Pa": {"effective_coordination_number": 5.67, "oxygen_bond_angstrom": 2.187, "share_of_its_oxygens_on_Si": 0.39, "share_of_its_oxygens_on_Hf": 0.64}}, "Si_O_Si_bridges": 38, "oxygens_on_one_Si": 20, "O_O_bonds": 0}, "structure_from_the_learned_potentials": {"cell_angstrom": [10.5, 10.5, 29.0], "elements": "O O O O Si O O Si Si Si O O Si O O O O Si Si O O O O O Si Si O Si O O O O O Si Si Si O Si Si Si Si O O O O O O Si O O O O O O O O O O Si Si Si O O Si O O Si O O O Si O O O O O Hf O O Hf O O O O Hf O O O O O O O Hf O Hf O Hf O O Hf O O Hf Hf Hf Hf O Hf Hf O O Hf O O Hf O O O O O O Hf Hf O Hf O O O O O Hf Hf Hf O O Hf O Hf O O Hf O O O O O Pa O Pa Pa O Ga O Ga O O Pa O O O O O Pa O O O O O O Pa", "tags": "10110100000110001001000101100101011111111000110110010101111011101001000121111222212212211111221112221112111221121212212121112112121222221221122211111111111111111111111111", "positions_angstrom": [[2.612, 6.766, 10.03], [8.428, 9.501, 7.208], [1.256, 2.633, 9.359], [0.328, 9.885, 18.504], [6.46, 1.243, 5.731], [8.362, 6.344, 18.241], [7.334, 5.438, 5.448], [0.918, 10.482, 6.245], [5.293, 10.36, 7.976], [8.407, 6.592, 5.906], [3.147, 2.494, 5.814], [9.607, 2.223, 11.024], [6.562, 7.96, 10.807], [2.041, 4.934, 5.784], [6.105, 4.55, 7.698], [6.341, 0.931, 7.324], [4.913, 10.358, 9.574], [0.314, 2.493, 8.058], [7.405, 8.448, 7.903], [2.298, 9.987, 9.611], [0.814, 1.424, 6.968], [8.409, 8.034, 5.076], [5.873, 8.886, 7.514], [4.679, 5.204, 9.896], [0.693, 5.272, 6.652], [7.163, 0.255, 11.582], [7.748, 1.032, 16.879], [3.574, 0.929, 5.859], [9.287, 2.164, 8.451], [5.324, 2.816, 9.597], [3.861, 0.274, 7.335], [3.449, 9.726, 11.933], [2.281, 0.068, 5.347], [0.867, 9.472, 9.076], [0.981, 2.274, 14.414], [7.421, 6.07, 13.188], [7.024, 6.726, 11.763], [1.115, 6.539, 9.468], [9.217, 1.232, 9.793], [2.4, 9.561, 16.365], [3.532, 10.478, 10.514], [7.872, 6.982, 7.399], [10.147, 10.115, 5.297], [5.003, 0.852, 5.061], [6.587, 9.27, 11.72], [0.43, 8.012, 9.611], [0.218, 3.897, 7.317], [4.938, 2.338, 11.112], [3.489, 1.587, 10.929], [9.927, 5.966, 5.881], [1.153, 6.205, 7.88], [5.068, 7.69, 10.272], [7.592, 0.254, 5.071], [0.913, 4.451, 16.717], [3.555, 4.084, 7.825], [5.988, 1.318, 11.784], [2.347, 4.249, 12.222], [4.921, 3.491, 12.245], [8.045, 0.5, 14.332], [6.264, 4.364, 6.066], [4.059, 6.485, 10.641], [10.28, 0.031, 9.615], [0.38, 5.367, 10.306], [4.898, 4.13, 8.738], [7.792, 0.568, 10.117], [6.743, 2.852, 5.616], [3.355, 4.049, 6.199], [6.128, 8.014, 16.641], [0.94, 9.397, 7.449], [4.732, 4.597, 5.511], [8.635, 9.6, 5.598], [7.501, 8.275, 9.516], [4.55, 9.69, 22.123], [3.093, 5.916, 18.022], [8.548, 7.912, 20.311], [5.999, 7.818, 19.805], [6.327, 9.972, 16.823], [7.319, 0.943, 23.883], [2.021, 9.688, 21.917], [0.779, 2.69, 23.506], [7.319, 7.946, 23.895], [8.503, 4.418, 20.232], [7.319, 4.439, 23.889], [4.876, 4.444, 23.932], [3.431, 1.994, 16.36], [4.876, 7.938, 23.934], [4.554, 2.692, 22.118], [5.91, 4.606, 19.972], [8.07, 1.003, 20.239], [5.691, 10.407, 18.716], [3.283, 4.459, 20.234], [3.247, 6.003, 15.07], [6.024, 2.691, 23.512], [9.798, 9.689, 22.126], [4.597, 4.51, 18.43], [8.57, 4.668, 15.977], [7.26, 2.827, 19.792], [4.877, 0.942, 23.934], [7.27, 6.199, 21.934], [6.023, 9.69, 23.515], [8.453, 2.954, 18.092], [3.25, 7.898, 20.295], [7.339, 6.588, 16.272], [0.774, 6.191, 23.508], [2.033, 2.787, 19.785], [2.186, 9.49, 19.657], [2.792, 0.915, 20.189], [3.436, 7.94, 22.403], [6.018, 6.191, 23.515], [8.65, 5.056, 12.964], [8.158, 9.441, 18.188], [8.683, 7.942, 22.417], [0.428, 2.265, 18.668], [7.269, 9.692, 21.93], [7.085, 6.257, 19.863], [4.553, 6.192, 22.115], [10.131, 4.444, 23.936], [0.776, 7.989, 20.004], [2.072, 7.944, 23.881], [1.32, 8.332, 16.093], [9.799, 6.194, 22.122], [1.981, 6.304, 19.763], [6.997, 9.59, 19.84], [1.82, 0.606, 16.593], [3.439, 4.442, 22.4], [0.533, 6.536, 18.097], [4.721, 3.565, 15.779], [2.026, 2.693, 21.917], [5.874, 2.784, 18.262], [2.072, 4.437, 23.874], [1.774, 6.225, 16.358], [3.441, 0.941, 22.4], [8.687, 4.442, 22.415], [10.132, 0.942, 23.935], [9.802, 2.694, 22.122], [0.778, 9.688, 23.507], [6.925, 10.005, 14.857], [8.689, 0.942, 22.412], [2.072, 0.938, 23.871], [5.12, 1.045, 16.228], [9.69, 8.081, 18.628], [2.023, 6.197, 21.921], [10.13, 7.939, 23.939], [7.274, 2.696, 21.928], [7.672, 2.099, 14.542], [3.196, 2.957, 18.1], [9.928, 4.501, 18.141], [6.131, 5.271, 17.311], [10.012, 8.27, 14.595], [6.773, 2.939, 16.257], [9.437, 10.424, 15.092], [9.662, 4.745, 14.45], [0.791, 4.555, 19.833], [2.335, 9.998, 13.329], [10.484, 2.182, 15.738], [7.991, 7.196, 14.271], [9.899, 0.908, 17.29], [0.879, 8.795, 13.255], [8.313, 0.342, 12.734], [1.262, 1.052, 13.401], [3.025, 9.212, 17.816], [9.161, 7.846, 16.459], [4.074, 4.744, 13.684], [2.462, 2.843, 14.821], [0.316, 6.191, 14.803], [3.197, 9.754, 14.971], [0.154, 3.43, 13.602], [4.067, 6.302, 12.244], [6.253, 5.452, 14.189], [0.774, 3.47, 11.31]]}, "structure_after_r2SCAN": {"cell_angstrom": [10.5, 10.5, 29.0], "elements": "O O O O Si O O Si Si Si O O Si O O O O Si Si O O O O O Si Si O Si O O O O O Si Si Si O Si Si Si Si O O O O O O Si O O O O O O O O O O Si Si Si O O Si O O Si O O O Si O O O O O Hf O O Hf O O O O Hf O O O O O O O Hf O Hf O Hf O O Hf O O Hf Hf Hf Hf O Hf Hf O O Hf O O Hf O O O O O O Hf Hf O Hf O O O O O Hf Hf Hf O O Hf O Hf O O Hf O O O O O Pa O Pa Pa O Ga O Ga O O Pa O O O O O Pa O O O O O O Pa", "tags": "10110100000110001001000101100101011111111000110110010101111011101001000121111222212212211111221112221112111221121212212121112112121222221221122211111111111111111111111111", "positions_angstrom": [[2.63, 6.821, 9.974], [8.428, 9.501, 7.208], [1.266, 2.634, 9.352], [0.35, 10.131, 18.349], [6.46, 1.243, 5.731], [8.411, 6.573, 18.06], [7.334, 5.438, 5.448], [0.918, 10.482, 6.245], [5.293, 10.36, 7.976], [8.407, 6.592, 5.906], [3.147, 2.494, 5.814], [9.647, 2.254, 11.01], [6.558, 8.006, 10.762], [2.041, 4.934, 5.784], [6.105, 4.55, 7.698], [6.341, 0.931, 7.324], [4.931, 10.394, 9.574], [0.314, 2.493, 8.058], [7.405, 8.448, 7.903], [2.291, 10.038, 9.615], [0.814, 1.424, 6.968], [8.409, 8.034, 5.076], [5.873, 8.886, 7.514], [4.698, 5.248, 9.86], [0.693, 5.272, 6.652], [7.183, 0.282, 11.55], [7.739, 1.285, 16.691], [3.574, 0.929, 5.859], [9.287, 2.164, 8.451], [5.347, 2.843, 9.619], [3.861, 0.274, 7.335], [3.497, 9.786, 11.915], [2.281, 0.068, 5.347], [0.87, 9.494, 9.073], [1.012, 2.48, 14.367], [7.417, 6.135, 13.091], [6.98, 6.716, 11.656], [1.123, 6.575, 9.449], [9.224, 1.247, 9.792], [2.364, 9.813, 16.237], [3.547, 10.526, 10.486], [7.872, 6.982, 7.399], [10.147, 10.115, 5.297], [5.003, 0.852, 5.061], [6.651, 9.283, 11.727], [0.432, 8.037, 9.623], [0.218, 3.897, 7.317], [4.965, 2.364, 11.127], [3.51, 1.632, 10.93], [9.927, 5.966, 5.881], [1.153, 6.205, 7.88], [5.067, 7.77, 10.212], [7.592, 0.254, 5.071], [0.886, 4.732, 16.49], [3.555, 4.084, 7.825], [6.002, 1.329, 11.803], [2.416, 4.252, 12.136], [4.961, 3.526, 12.26], [8.105, 0.719, 14.222], [6.264, 4.364, 6.066], [4.078, 6.546, 10.567], [10.268, 0.032, 9.624], [0.424, 5.395, 10.308], [4.898, 4.13, 8.738], [7.779, 0.613, 10.084], [6.743, 2.852, 5.616], [3.355, 4.049, 6.199], [6.157, 8.236, 16.493], [0.94, 9.397, 7.449], [4.732, 4.597, 5.511], [8.635, 9.6, 5.598], [7.532, 8.317, 9.511], [4.575, 9.949, 21.914], [3.112, 6.143, 17.8], [8.581, 8.171, 20.097], [6.049, 8.077, 19.598], [6.34, 10.205, 16.628], [7.344, 1.202, 23.674], [2.046, 9.947, 21.708], [0.804, 2.949, 23.296], [7.344, 8.205, 23.686], [8.531, 4.665, 20.014], [7.343, 4.698, 23.68], [4.9, 4.703, 23.722], [3.484, 2.148, 16.232], [4.9, 8.197, 23.725], [4.579, 2.951, 21.909], [5.923, 4.848, 19.764], [8.126, 1.259, 20.021], [5.75, 10.674, 18.526], [3.309, 4.707, 20.02], [3.216, 6.178, 14.891], [6.049, 2.95, 23.303], [9.822, 9.948, 21.917], [4.599, 4.714, 18.198], [8.605, 4.892, 15.853], [7.271, 3.079, 19.583], [4.902, 1.202, 23.725], [7.295, 6.458, 21.725], [6.047, 9.949, 23.306], [8.448, 3.2, 17.88], [3.27, 8.15, 20.09], [7.354, 6.813, 16.097], [0.798, 6.45, 23.299], [2.03, 3.04, 19.59], [2.184, 9.742, 19.484], [2.792, 1.17, 19.995], [3.461, 8.199, 22.194], [6.043, 6.45, 23.306], [8.644, 5.126, 12.881], [8.231, 9.727, 17.971], [8.708, 8.201, 22.207], [0.393, 2.562, 18.5], [7.293, 9.951, 21.721], [7.095, 6.496, 19.655], [4.578, 6.451, 21.906], [10.156, 4.703, 23.727], [0.794, 8.215, 19.815], [2.097, 8.203, 23.672], [1.283, 8.606, 15.927], [9.824, 6.453, 21.913], [2.025, 6.549, 19.553], [7.056, 9.837, 19.633], [1.804, 0.854, 16.493], [3.464, 4.701, 22.191], [0.556, 6.766, 17.912], [4.707, 3.819, 15.793], [2.05, 2.952, 21.708], [5.891, 2.991, 18.08], [2.097, 4.696, 23.665], [1.77, 6.491, 16.166], [3.466, 1.2, 22.191], [8.712, 4.702, 22.206], [10.157, 1.201, 23.725], [9.826, 2.953, 21.913], [0.802, 9.947, 23.298], [7.016, 10.165, 14.711], [8.714, 1.201, 22.203], [2.097, 1.197, 23.662], [5.225, 1.316, 15.981], [9.734, 8.32, 18.427], [2.048, 6.456, 21.712], [10.155, 8.198, 23.73], [7.299, 2.955, 21.719], [7.693, 2.302, 14.383], [3.203, 3.149, 17.938], [9.932, 4.762, 17.972], [6.189, 5.494, 17.163], [9.952, 8.519, 14.404], [6.806, 3.206, 16.09], [9.492, 10.684, 15.015], [9.72, 4.964, 14.342], [0.818, 4.824, 19.63], [2.351, 10.22, 13.233], [10.506, 2.402, 15.671], [8.002, 7.33, 14.086], [9.845, 1.14, 17.204], [0.889, 9.05, 13.166], [8.388, 0.422, 12.648], [1.299, 1.303, 13.298], [3.043, 9.435, 17.65], [9.153, 8.061, 16.261], [4.041, 4.841, 13.588], [2.508, 3.042, 14.746], [0.295, 6.475, 14.602], [3.223, 10.066, 14.885], [0.226, 3.647, 13.544], [4.096, 6.368, 12.174], [6.272, 5.545, 14.131], [0.809, 3.5, 11.25]]}, "run_times": ["melt and quench of 2 cells with the learned potential PET-MAD, 64 runs (170 atoms): 2,707 to 6,638 s each on 4 vCPUs (AMD EPYC, Intel Xeon).", "r²SCAN relaxation, 128 runs (170 atoms): 291 to 1,567 s each on 16 vCPUs (AMD EPYC, Intel Xeon).", "HSE06 single point, 4 runs (170 atoms): 476 to 1,054 s each on 16 vCPUs (AMD EPYC, Intel Xeon)."]}